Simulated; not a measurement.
{"formula": "Nb3TeI4Cl3", "space_group": "P3m1", "property": "one free layer's structure and bands, and the energy to peel it off the crystal", "method": {"name": "r²SCAN+rVV10, with HSE06 for the gap that is marked so", "program": "dft", "known_error": "In our tests its exfoliation energies lay within the wide scatter of measurements for three crystals and 35% under the one measurement for a fourth, the gaps of 11 monolayers were on average a fifth narrower than tunnelling spectra give on a substrate (which itself narrows them), and the ionisation energies of three dichalcogenides were within 0.15 eV of the usual values on a substrate, so that with the narrow gaps their affinities came out 0.4 to 0.6 eV too large, while wide-gap BN's ionisation energy was 1.5 eV too small. Those tests were all without HSE06."}, "notes": ["The layer is polar, so its ionisation energies and affinities are for its lower face and then its upper one, by the heights in its structure.", "The layer's other figures leave out spin–orbit coupling.", "The shortest contact between the crystal's layers is Te–Cl.", "The layer was relaxed with about 14 Å of vacuum between its images, keeping its symmetry, and wasn't tested for distortions or unstable vibrations. Its cell is converged to about 0.3% by its stress, with any steps made between relaxations in fixed cells.", "The space group and the ground state are the bulk crystal's, as are the sizes of the errors in the later notes, though their warnings about the method hold for the layer too."], "caution": "Some of these results are doubtful; see the notes after them.", "structure": {"free_layer": {"layer_group_in_its_standard_setting": "p3m1", "cell": {"a": 7.477, "b": 7.477, "gamma": 120.0}, "columns": ["element", "x", "y", "height_Å"], "atoms": [["Nb", 0.203, 0.4059, -0.267], ["Nb", 0.203, 0.797, -0.267], ["Nb", 0.5941, 0.797, -0.267], ["Te", 0.3333, 0.6667, 1.854], ["I", 0.0, 0.0, -1.854], ["I", 0.3378, 0.1689, 1.261], ["I", 0.8311, 0.1689, 1.261], ["I", 0.8311, 0.6622, 1.261], ["Cl", 0.0215, 0.5108, -1.817], ["Cl", 0.4892, 0.5108, -1.817], ["Cl", 0.4892, 0.9785, -1.817]], "relaxed_in": "r²SCAN+rVV10"}, "bulk_crystal": {"cell": {"a": 7.464, "c": 6.694}, "sites": [["Nb", "3d", 0.1306, 0.8694, 0], ["Te", "1a", 0, 0, 0.3154], ["I", "1b", "1/3", "2/3", 0.764], ["I", "3d", 0.5025, 0.4975, 0.2299], ["Cl", "3d", 0.8428, 0.1572, 0.7696]], "relaxed_in": "r²SCAN+rVV10", "starting_structure": "a calculated one, made by putting other elements into a structure from the Materials Project or the Crystallography Open Database and relaxing it with the learned potential PET-OMat"}}, "values": {"exfoliation_energy_meV_per_Å2": 14.6, "exfoliation_energy_meV_per_atom": 64, "layer_band_gap_eV": 1.04, "layer_gap_is_direct": true, "layer_valence_top_at": "M", "layer_conduction_bottom_at": "M", "layer_band_gap_hse06_eV": 1.68, "layer_band_gap_with_spin_orbit_eV": 1.01, "layer_ionisation_energy_eV": [5.45, 5.56], "layer_electron_affinity_eV": [4.41, 4.52], "layer_step_in_vacuum_level_eV": 0.11, "layer_magnetic_order": "none", "layer_thickness_between_outermost_nuclei_Å": 3.71, "layer_strain_when_freed_percent": 0.2, "layer_spacing_in_the_crystal_Å": 6.69, "shortest_contact_between_layers_Å": 3.66}, "ground_state": {"method": "r²SCAN+rVV10", "program": "dft", "energy_above_hull_meV_per_atom": 2, "magnetic_order": "none"}, "notes_on_the_results": {"notes": ["Where the edges lie is less sure than the gap, since other valleys may come close.", "In HSE06, by the DFT code, at the same positions and without spin–orbit coupling or a dipole correction, the layer's gap is 1.68 eV, direct or nearly so. The crystal's gap in HSE06 is 1.56 eV.", "In the DFT code's r²SCAN+rVV10, with no dipole correction, the layer's gap is 1.01 eV with spin–orbit coupling and 1.04 eV without.", "The remaining notes are on the crystal's structure and ground state.", "At its size, the gap in r²SCAN+rVV10 is typically 20 to 40% too narrow, by our tests, and can be under half the real one."]}, "run_times": {"this_property": ["r²SCAN+rVV10 single point, 6 runs (11 atoms): from 13 s (9 k-points, cell with vacuum) to 39 s (150 k-points) on 4 vCPUs (Intel Xeon), summing to 2.3 min.", "r²SCAN+rVV10 single point, 3 runs (11 atoms, 150 k-points): 10 to 15 s each on 16 vCPUs, summing to 36 s.", "r²SCAN+rVV10 relaxation in a fixed cell, 3 runs (11 atoms, 25 k-points, cell with vacuum): from 9 s (5 steps) to 10 s (4 steps) on 16 vCPUs, summing to 29 s.", "r²SCAN+rVV10 single point with band energies, 4 runs (11 atoms, 9 k-points, cell with vacuum): from 7 s (bands at 15 k-points) to 22 s (bands at 26 k-points) on 16 vCPUs, summing to 51 s.", "HSE06 single point with band energies (11 atoms, 18 k-points, bands at 4 k-points, cell with vacuum): 61 s on 32 vCPUs (Intel Xeon).", "HSE06 single point with band energies (11 atoms, 4×4×4 k-mesh, bands at 1 k-point): 25 s on 16 vCPUs (AMD EPYC).", "r²SCAN+rVV10+SOC single point with band energies (11 atoms, 9 k-points, bands at 7 k-points, cell with vacuum): 11 s on 16 vCPUs (AMD EPYC).", "Together these used 82 vCPU-minutes."]}}